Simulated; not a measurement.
{"material": "amorphous Al₆₁B₁₆Zr₁₄Ca₉ oxide", "family": "silicate glasses and oxynitrides", "design": {"base": "Al", "second": "B", "second_percent": 16, "third": "Ca", "third_percent": 9, "fourth": "Zr", "fourth_percent": 14, "nitrogen": 0}, "nominal_atomic_percent": {"Al": 24.16, "B": 6.34, "Ca": 3.56, "O": 60.4, "Zr": 5.54}, "method": "One cell of this glass, which learned potentials quenched from the melt and DFT then relaxed. One cell's values scatter about the glass's. Springs kept the hot anions from pairing. So fast a quench leaves more disorder than a real glass has, and the composition may really crystallise or unmix. VASP then calculated the cells in r²SCAN+rVV10 at one k-point, without spin. A cell counts as relaxed if no force is over 0.15 eV/Å. A learned potential proposes how the ions follow a strain or a field, and directions in which it slides are pinned. That can leave one cell's modulus a fifth too high. The moduli are Voigt's averages, an upper bound. Neighbours are counted within 1.32 times the cation's usual distance to its three nearest anions, and their means are over the cations. The mean bond length averages each kind of bond's median. The formation energy is from the elements' crystals and molecules, whose runs had their own cutoff and k-meshes, with no correction. The electrons' responses are plain r²SCAN's. The spectrum is of independent electrons on a finer mesh, with the empty bands raised by HSE06's shift. Tauc's line is fitted where α is 30,000 to 200,000 per cm, and no gap is given where it ends well below the cells' lowest transitions. The index is at 633 nm, from ε∞ in a finite field, with that spectrum's dispersion.", "check_against_measurements": {"summary": "Against measurements on dense films and bulk glasses of oxides and oxynitrides, this method's mean error, and its root-mean-square error in a change, were: density 1% low and 5% (45 cases); Young's modulus 18% low and 21% (29 cases); index 1% high and 3% (34 cases); dielectric constant κ 3% low and 37% (76 cases); Tauc gap 13% low and 23% (31 cases, and 1 with no value). Over amorphous materials of all sorts, they were 1% high and 2% for 50 bond lengths, and 1% high and 13% for 53 coordination numbers. No formation energy or thermal conductivity was compared.", "properties": {"density": {"bar": "met", "least_change_taken_as_resolved": "12%"}, "Young's modulus": {"bar": "missed, with an error in a change of 21% (23% among films), against a bar of 11% and 64% for predicting no change", "least_change_taken_as_resolved": "26%"}, "refractive index": {"bar": "missed, with an error in a change of 4.1% among films, against a bar of 3.5% and 19% for predicting no change", "least_change_taken_as_resolved": "7%"}, "dielectric constant κ": {"bar": "missed, with an error in a change of 37% (45% among films), against a bar of 15% and 90% for predicting no change", "least_change_taken_as_resolved": "45%"}, "Tauc gap": {"bar": "missed, with an error in a change of 23%, against a bar of 9% and 39% for predicting no change", "least_change_taken_as_resolved": "26%"}, "mean bond length": {"bar": "missed, with an error in a change of 2.7% among films, against a bar of 2% and 22% for predicting no change", "least_change_taken_as_resolved": "4%"}, "mean coordination number": {"bar": "missed, with an error in a change of 13% (15% among films), against a bar of 10% and 69% for predicting no change", "least_change_taken_as_resolved": "17%"}}}, "atoms_in_the_cell": {"Al": 23, "B": 7, "Ca": 3, "O": 58, "Zr": 5}, "density_g_per_cm3": 3.313, "youngs_modulus_gpa": 112.825, "mean_coordination": 4.711, "mean_bond_length_angstrom": 1.879, "formation_energy_ev_per_atom": -3.182, "bulk_modulus_gpa": 91.198, "shear_modulus_gpa": 43.602, "failures": [], "structure_from_the_learned_potential": {"cubic_cell_side_angstrom": 10.356, "positions_angstrom": {"Al": [[2.342, 0.511, 6.007], [2.904, 8.401, 0.158], [0.807, 6.166, 0.348], [3.971, 5.179, 3.321], [10.228, 8.779, 0.935], [8.167, 0.162, 10.217], [7.629, 8.721, 2.507], [7.774, 1.163, 4.432], [8.452, 6.145, 9.324], [3.67, 0.606, 10.248], [9.711, 1.498, 1.956], [9.067, 3.656, 4.474], [1.168, 4.032, 2.478], [7.112, 4.205, 9.975], [0.766, 8.358, 5.077], [7.992, 8.679, 5.209], [5.062, 4.108, 8.234], [9.656, 2.827, 9.353], [6.436, 4.35, 2.461], [5.76, 6.866, 0.704], [4.978, 9.256, 5.688], [3.575, 5.178, 0.51], [1.337, 3.669, 5.708]], "B": [[1.962, 10.213, 8.502], [1.56, 4.393, 8.653], [4.971, 7.912, 3.294], [7.612, 4.975, 5.58], [9.234, 1.952, 6.708], [5.383, 2.807, 0.079], [5.864, 9.247, 9.5]], "Ca": [[6.559, 1.384, 7.367], [5.474, 0.523, 2.491], [10.188, 8.351, 7.955]], "O": [[0.493, 4.134, 4.106], [2.021, 8.978, 9.089], [4.411, 7.811, 6.487], [4.894, 9.115, 3.932], [4.256, 5.641, 7.755], [10.046, 2.848, 6.038], [4.544, 9.524, 9.754], [0.985, 2.279, 2.143], [1.322, 10.307, 7.292], [8.111, 7.099, 7.894], [0.588, 7.231, 3.788], [6.183, 7.92, 9.593], [2.996, 9.952, 1.258], [6.062, 1.459, 4.531], [4.385, 3.889, 9.962], [1.729, 4.659, 7.284], [8.44, 1.078, 6.02], [4.217, 6.878, 3.745], [7.77, 9.881, 3.884], [8.993, 7.834, 1.765], [3.02, 4.69, 4.9], [5.213, 3.945, 3.694], [1.386, 7.763, 0.929], [2.054, 5.281, 9.704], [7.768, 7.479, 3.9], [6.431, 3.306, 1.038], [6.626, 8.967, 6.297], [9.528, 9.506, 9.858], [3.559, 1.515, 3.337], [8.085, 4.54, 2.994], [1.705, 9.889, 4.599], [3.925, 6.947, 0.295], [0.105, 10.232, 2.01], [1.579, 7.496, 6.382], [7.534, 3.602, 5.503], [2.761, 4.69, 2.062], [4.745, 1.695, 0.616], [8.892, 5.425, 5.219], [5.152, 5.446, 1.745], [6.197, 2.735, 9.205], [5.847, 7.986, 2.154], [7.41, 10.122, 1.39], [6.76, 10.229, 9.13], [8.891, 2.077, 3.427], [9.053, 1.759, 0.327], [7.286, 5.909, 0.403], [2.525, 0.969, 9.051], [8.778, 4.319, 9.481], [6.57, 5.796, 5.864], [9.596, 8.759, 5.793], [0.151, 5.198, 1.644], [4.101, 0.344, 6.135], [0.922, 3.31, 9.093], [6.495, 5.129, 8.555], [10.037, 6.75, 9.588], [2.317, 2.214, 5.601], [4.901, 3.002, 6.892], [9.003, 1.893, 8.046]], "Zr": [[3.088, 6.273, 6.284], [6.165, 6.909, 7.44], [2.008, 0.507, 2.798], [9.321, 6.298, 3.246], [4.421, 2.555, 5.028]]}}, "structure_relaxed_by_dft": {"cubic_cell_side_angstrom": 10.332, "positions_angstrom": {"Al": [[2.322, 0.515, 6.0], [2.898, 8.37, 0.147], [0.794, 6.147, 0.333], [3.971, 5.166, 3.31], [10.211, 8.764, 0.936], [8.157, 0.173, 10.178], [7.606, 8.695, 2.49], [7.748, 1.157, 4.427], [8.417, 6.114, 9.272], [3.655, 0.593, 10.217], [9.692, 1.495, 1.967], [9.05, 3.65, 4.478], [1.166, 4.02, 2.474], [7.109, 4.179, 9.968], [0.769, 8.337, 5.057], [7.962, 8.652, 5.19], [5.06, 4.105, 8.224], [9.651, 2.811, 9.344], [6.434, 4.347, 2.463], [5.755, 6.849, 0.703], [4.949, 9.247, 5.68], [3.567, 5.171, 0.512], [1.323, 3.666, 5.702]], "B": [[1.936, 10.19, 8.479], [1.568, 4.383, 8.634], [4.945, 7.905, 3.284], [7.586, 4.977, 5.578], [9.226, 1.931, 6.703], [5.367, 2.797, 0.09], [5.858, 9.227, 9.47]], "Ca": [[6.531, 1.387, 7.337], [5.476, 0.538, 2.483], [10.154, 8.326, 7.922]], "O": [[0.495, 4.134, 4.103], [2.009, 8.951, 9.063], [4.382, 7.805, 6.482], [4.856, 9.11, 3.924], [4.254, 5.634, 7.747], [10.023, 2.848, 6.034], [4.534, 9.498, 9.705], [0.986, 2.274, 2.142], [1.285, 10.287, 7.271], [8.089, 7.09, 7.847], [0.612, 7.215, 3.76], [6.191, 7.9, 9.574], [2.995, 9.912, 1.252], [6.041, 1.455, 4.54], [4.384, 3.885, 9.95], [1.727, 4.651, 7.262], [8.425, 1.065, 6.008], [4.2, 6.862, 3.74], [7.734, 9.857, 3.864], [8.975, 7.812, 1.755], [3.029, 4.664, 4.886], [5.214, 3.936, 3.69], [1.38, 7.735, 0.921], [2.057, 5.275, 9.682], [7.74, 7.455, 3.884], [6.421, 3.282, 1.057], [6.599, 8.95, 6.276], [9.522, 9.492, 9.833], [3.552, 1.52, 3.327], [8.081, 4.525, 2.996], [1.709, 9.86, 4.597], [3.928, 6.93, 0.285], [0.107, 10.203, 2.022], [1.567, 7.473, 6.368], [7.517, 3.599, 5.513], [2.759, 4.675, 2.061], [4.721, 1.685, 0.614], [8.872, 5.425, 5.209], [5.145, 5.434, 1.749], [6.192, 2.73, 9.189], [5.826, 7.978, 2.148], [7.394, 10.093, 1.369], [6.753, 10.211, 9.092], [8.872, 2.069, 3.433], [9.038, 1.754, 0.34], [7.276, 5.884, 0.41], [2.505, 0.974, 9.027], [8.768, 4.297, 9.454], [6.535, 5.802, 5.836], [9.57, 8.734, 5.756], [0.15, 5.18, 1.634], [4.078, 0.355, 6.136], [0.939, 3.295, 9.077], [6.502, 5.126, 8.54], [10.004, 6.715, 9.538], [2.298, 2.212, 5.585], [4.878, 3.007, 6.885], [8.998, 1.866, 8.045]], "Zr": [[3.082, 6.256, 6.268], [6.137, 6.906, 7.426], [2.011, 0.49, 2.796], [9.309, 6.286, 3.237], [4.389, 2.569, 5.018]]}}, "run_times": ["melt and quench on the learned potential PET-MAD-S 1.6 (with VASP's single points, to correct its pressure), 6 runs (96 to 101 atoms): 5,838 to 6,295 s each on 4 vCPUs (AMD EPYC).", "r²SCAN+rVV10 relaxation in VASP, 6 runs (96 to 101 atoms): 328 to 849 s each on 16 vCPUs (AMD EPYC).", "r²SCAN response to a field in VASP, 4 runs (98 to 101 atoms): 698 to 1,984 s each on 16 vCPUs (AMD EPYC, Intel Xeon).", "r²SCAN+rVV10 force constants in VASP, 4 runs (98 to 101 atoms): 457 to 849 s each on 16 vCPUs (AMD EPYC, Intel Xeon).", "r²SCAN+rVV10 elastic constants in VASP, 6 runs (96 to 101 atoms): 670 to 2,327 s each on 16 vCPUs (AMD EPYC, Intel Xeon).", "HSE06 levels in VASP, 4 runs (98 to 101 atoms): 133 to 155 s each on 16 vCPUs (AMD EPYC, Intel Xeon).", "r²SCAN optical spectrum in VASP, 4 runs (98 to 101 atoms): 398 to 856 s each on 16 vCPUs (AMD EPYC, Intel Xeon)."]}